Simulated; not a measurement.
{"formula": "Cs2VCl4F2", "space_group": "C2/m", "property": "magnetic ordering temperature, exchange couplings and magnons", "method": {"name": "r²SCAN+U+rVV10 (U = 1 eV on V) fit to collinear orders' energies, with a classical Monte Carlo", "program": "The DFT code and UppASD 6.0.2", "known_error": "On oxides and fluorides with a U it was mostly too low, and came within a quarter of the measured ordering temperature for 7 of 9 in our first test but only 1 of 11 in a second, where it gave 0.1 to 2 times the measured one, and it was far too high for a ferromagnetic iodide."}, "notes": ["These values belong to the calculated collinear order, which may well not be the real one, and another order would have others.", "The couplings are from the energies of collinear orders, with the relaxed crystal held. 16 runs were made, in cells of up to 36 atoms. The k-meshes have 12 to 24 points.", "The Curie–Weiss temperature is much rougher than an ordering temperature, and can have the wrong sign where couplings compete.", "A coupling's neighbours are the number of such pairs that an atom of its first site has, on average.", "With the same couplings, quantum spins S would have mean-field and Curie–Weiss temperatures (S + 1)/S times as large as these classical ones.", "With a U the couplings and magnons may still be too strong. Classical spins order too low, which can hide that in the temperature.", "The remaining notes are on the crystal's structure and ground state.", "In our tests on five chlorides and bromides, the gap in r²SCAN with a U was up to 1.5 eV too narrow. We have tested no fluoride, whose gap may be several eV too narrow.", "r²SCAN+U+rVV10 can choose the wrong magnetic order, or give one to a crystal that really has none.", "A U can give moments to a compound with one d electron that really has none, as it does the metal SrVO₃, and VO₂, whose ions really pair."], "caution": "Some of these results are doubtful; see the notes after them.", "structure": {"cell": {"a": 11.602, "b": 7.106, "c": 5.697, "beta": 100.36}, "sites": [["Cs", "4i", 0.3332, 0, 0.669], ["V", "2a", 0, 0, 0], ["Cl", "8j", 0.0924, 0.2352, 0.8095], ["F", "4i", 0.1213, 0, 0.2413]], "relaxed_in": "r²SCAN+U+rVV10 (U = 1 eV on V)", "starting_structure": "a calculated one from the Alexandria database"}, "values": {"neel_temperature_K": 0.8, "mean_field_temperature_K": 2.1, "curie_weiss_temperature_K": -0.8, "model_keeps_the_order": true, "magnon_bandwidth_meV": 1.4, "fastest_magnon_speed_km_per_s": 0.8, "mean_spins_with_what_they_induce_μB": {"V": 1.0}, "chief_couplings": [{"pair": "V–V", "distance_Å": 5.7, "neighbours": 2, "spins": "parallel", "J_meV": 0.08}, {"pair": "V–V", "distance_Å": 6.8, "neighbours": 4, "spins": "half opposed", "J_meV": 0.0}, {"pair": "V–V", "distance_Å": 7.11, "neighbours": 2, "spins": "opposed", "J_meV": -0.19}, {"pair": "V–V", "distance_Å": 8.18, "neighbours": 4, "spins": "half opposed", "J_meV": 0.01}, {"pair": "V–V", "distance_Å": 9.11, "neighbours": 4, "spins": "opposed", "J_meV": 0.0}]}, "ground_state": {"method": "r²SCAN+U+rVV10", "program": "dft", "energy_above_hull_meV_per_atom": 2, "magnetic_order": "antiferromagnetic", "kind_of_order_is_decided_in_this_method": false}, "notes_on_the_results": {"notes": ["They are fitted to E = −Σ J e·e over pairs of unit vectors, so a positive J favours parallel spins. There are 5 couplings, out to 9.1 Å, which take in those of longer bonds. The fit misses the energies by 0.00 meV per spin, where those energies span 0.56 meV per spin.", "All of one atom's couplings add up to: V +0.54 meV. In such a sum each counts as positive where it favours this order. In the model, parallel spins lie 0.37 meV per spin above this order, with the structure held.", "In the model this order is stable against every small turn, so no spiral, canting or other order lies lower.", "In one direction its order has next to no stiffness, since its layers or chains are hardly coupled or since couplings cancel, and a lone layer or chain of such spins never quite orders. So the Monte Carlo's figure is only an estimate: the temperature at which the order spreads across the finite sample that was simulated, or across one of its layers. Whether and where the real crystal orders would depend on its anisotropy and on quantum fluctuations, which are left out.", "The magnons are from linear spin-wave theory without anisotropy. The long waves' speed in the slowest direction couldn't be settled.", "The remaining notes are on the crystal's structure and ground state.", "The magnetic order is undecided, since the lowest states are too close to rank with confidence.", "The gap depends on the order: in r²SCAN+U+rVV10 and on the same k-points, another state, with a net moment of 1.0 μB per formula unit, has a gap that is 0.06 eV narrower."]}, "run_times": {"this_property": ["r²SCAN+U+rVV10 single point, 16 runs (spin-polarised): from 7 s (18 atoms, 24 k-points) to 39 s (36 atoms, 12 k-points) on 16 vCPUs, summing to 4.7 min.", "UppASD, classical Heisenberg Monte Carlo temperature scan with the model's ground state and spin waves (2 spins and 16 couplings per cell, supercells of some thousands of spins): 29 s on 16 vCPUs (AMD EPYC).", "Together these used 83 vCPU-minutes."]}}